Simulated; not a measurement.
{"formula": "MoS2", "space_group": "P-3m1", "property": "plasma frequency and Fermi velocity", "method": {"name": "r²SCAN+rVV10", "program": "The DFT code and BoltzTraP2 26.3.1", "known_error": "In our tests on 28 metals, its plasma frequencies missed the measured ones by 13% in the median and were mostly too high, most of all in the magnets Fe and FeSn, at 1.7 and 2.6 times the measured."}, "notes": ["BoltzTraP2 interpolated the bands from 1175 irreducible k-points. The sums over the Fermi surface are at 300 K, without spin–orbit coupling. The plasma frequency is Drude's, unscreened. All electrons are taken to have one mean free path λ, which isn't calculated. Correlations that make electrons heavier are left out."], "values": {"plasma_frequency_eV": 3.31, "rms_fermi_velocity_1e5_m_per_s": 4.46, "resistivity_times_mean_free_path_1e-16_ohm_m2": 21.0, "lowest_plasma_frequency_eV": 1.96, "highest_plasma_frequency_eV": 3.81, "resistivity_times_mean_free_path_along_best_axis_1e-16_ohm_m2": 16.0, "resistivity_times_mean_free_path_along_worst_axis_1e-16_ohm_m2": 55.3}, "structure": {"cell": {"a": 3.219, "c": 5.971}, "sites": [["Mo", "1a", 0, 0, 0], ["S", "2d", "1/3", "2/3", 0.259]], "relaxed_in": "r²SCAN+rVV10", "starting_structure": "a calculated one from the Open Quantum Materials Database"}, "ground_state": {"method": "r²SCAN+rVV10", "program": "dft", "energy_above_hull_meV_per_atom": 293, "magnetic_order": "none"}, "notes_on_the_results": {"notes": ["The plasma frequency is 3.81 eV in the ab plane and 1.96 along c, with a root mean square of 3.31.", "The resistivity times λ is 16.0 × 10⁻¹⁶ Ω m² in the ab plane and 55.3 along c, with a harmonic mean of 21.0.", "The remaining notes are on the crystal's structure and ground state.", "The crystal lies 293 meV per atom above another structure of this formula, a measured one (COD 1531960) in space group P6_3/mmc."]}, "run_times": {"this_property": ["r²SCAN+rVV10 single point with band energies, 4 runs (3 atoms, 1,029 k-points): from 4 s (bands at 320 k-points) to 9 s (bands at 429 k-points) on 4 vCPUs (AMD EPYC), summing to 29 s.", "r²SCAN+rVV10 single point with band energies (3 atoms, 1,029 k-points, bands at 1,175 k-points): 7 s on 16 vCPUs (AMD EPYC).", "BoltzTraP2, band interpolation and Boltzmann transport, 3 runs (3 atoms, 3 bands): from 4 s (168 irreducible k-points) to 9 s (1,175 irreducible k-points) on 4 vCPUs (AMD EPYC), summing to 17 s.", "Together these used 4.9 vCPU-minutes."]}}